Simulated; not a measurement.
{"formula": "ZrAuZnSn", "space_group": "Pmmm", "property": "Bader charges", "method": {"name": "r²SCAN, with Bader's analysis of the density", "program": "our DFT code", "known_error": "In our tests on over 100 crystals, our DFT code's and VASP's mean charges of an element differed by 0.01 e in the median, and by about 0.3 e at most, in perchlorates, where our DFT code's match a calculation with all the electrons."}, "notes": ["A Bader charge is not an oxidation state: in a salt it's usually smaller, and in an alloy it also counts how the atoms share the space.", "Our own script averages the atoms' charges, and gives any maximum of the density on a bond between two like atoms of a non-metal or metalloid to those atoms.", "Electrons between the atoms, as in an electride, count as an atom's unless the density has a maximum there.", "The values leave out spin–orbit coupling."], "structure": {"cell": {"a": 4.132, "b": 4.213, "c": 4.354}, "sites": [["Zr", "1a", 0, 0, 0], ["Au", "1g", 0, 0.5, 0.5], ["Zn", "1d", 0.5, 0, 0.5], ["Sn", "1f", 0.5, 0.5, 0]], "relaxed_in": "r²SCAN", "starting_structure": "a calculated one from the Alexandria database"}, "values": {"mean_charges_e": {"Zr": 1.44, "Au": -1.14, "Zn": -0.03, "Sn": -0.26}, "mean_basin_volumes_Å3": {"Zr": 14.9, "Au": 23.6, "Zn": 15.5, "Sn": 21.8}}, "ground_state": {"method": "r²SCAN", "program": "our DFT code", "energy_above_hull_meV_per_atom": 23, "magnetic_order": "none"}, "run_times": {"this_property": ["Our DFT code, r²SCAN single point with Bader charges (4 atoms, 2,662 k-points): 30 s on 4 vCPUs (AMD EPYC)."]}}